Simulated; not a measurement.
{"formula": "BaBe2Si2O7", "space_group": "Pmn2_1", "property": "spin–orbit splittings at the band edges", "method": {"name": "r²SCAN with spin–orbit coupling", "program": "dft", "known_error": "In our tests on 11 semiconductors with no atom heavier than tellurium, r²SCAN's split-off energies were typically 5% under the measured ones (in Carrier and Wei, arXiv:cond-mat/0403409), while its gaps are usually too narrow, and its spin splittings have had only one test against measurement (Sakano et al., arXiv:1205.3005)."}, "notes": ["The bands, and so the gap, were made self-consistent with spin–orbit coupling, with no atom moved.", "Coordinates of k are in the reciprocal axes of the conventional cell.", "The remaining notes are on the crystal's structure and ground state.", "The gap in r²SCAN is typically 20 to 30% too narrow, by our tests."], "values": {"r²SCAN_gap_without_the_coupling_eV": 6.62, "r²SCAN_gap_with_the_coupling_eV": 6.62, "valence_top_at": "near k = (0.5, 0.42, 0.5)", "conduction_bottom_at": "Γ", "valence_spin_splitting_meV": 0, "valence_spin_splitting_coefficient_α_eV_Å": "under 0.05", "conduction_spin_splitting_meV": 0, "conduction_spin_splitting_coefficient_α_eV_Å": "under 0.05"}, "structure": {"cell": {"a": 11.648, "b": 4.918, "c": 4.675}, "sites": [["Ba", "2a", 0, 0.2027, 0], ["Be", "4b", 0.2491, 0.8308, 0.007], ["Si", "4b", 0.1285, 0.675, 0.5209], ["O", "2a", 0, 0.7751, 0.4093], ["O", "4b", 0.133, 0.7302, 0.8603], ["O", "4b", 0.1394, 0.3553, 0.4522], ["O", "4b", 0.2231, 0.8663, 0.3579]], "relaxed_in": "r²SCAN", "starting_structure": "a measured one from the Crystallography Open Database"}, "ground_state": {"method": "r²SCAN", "program": "dft", "energy_above_hull_meV_per_atom": 0, "magnetic_order": "none"}, "notes_on_the_results": {"notes": ["Without the coupling, neither edge is a threefold level that lies clear of the other bands, so no split-off energy is given.", "Spins at the valence edge: the band's two branches lie within 1 meV of each other. Near the zone-boundary point k = (0.5, 0.5, 0.5) they have no splitting that is linear in k, or one with a coefficient under 0.05 eV Å. The fit gives about 0.034, which is too small to be resolved here.", "Spins at the conduction edge: the band's two branches lie within 1 meV of each other. Near Γ they have no splitting that is linear in k, or one with a coefficient under 0.05 eV Å. The fit gives about 0.028, which is too small to be resolved here."]}, "run_times": {"this_property": ["r²SCAN+SOC single point with band energies (24 atoms, 32 k-points, with a search for the band edges over many further k-points): 73 s on 16 vCPUs (AMD EPYC)."]}}